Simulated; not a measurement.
{"material": "monolayer MoSSe (Se side down) on HfN(100)", "family": "contacts to monolayer semiconductors", "design": {"channel": "Se-down-MoSSe", "contact": "HfN", "face": null}, "system": "monolayer MoSSe (Se side down) on HfN(100)", "channel": "MoSSe (Se side down)", "contact": "HfN", "contact_structure": "rock salt", "contact_face": "(100)", "method": "One unstrained sheet on a slab of the contact, relaxed in r²SCAN+rVV10 by our DFT code, with 0.1 eV of Gaussian smearing, from a structure that the learned potential PET-MAD had chosen and relaxed. The free sheet's HSE06 band edges, with spin–orbit shifts from r²SCAN in VASP, are placed by the electrostatic potential at the sheet's innermost atoms. The values are the cells' weighted mean.", "check_against_measurements": {"summary": "Against published spectra of 18 monolayers on clean conductors (such as those of Bruix et al.), hole barriers were 0.20 eV off (root mean square, and 0.64 at worst), and the change from one channel to another 0.13 eV off, while three monolayer transistors' electron barriers (Xing et al. and Liu et al.) were 0.16 to 0.63 eV under the calculated ones. The change from one contact to another is much less sure: in those spectra it was 0.23 eV off, no better than predicting no change (0.20), and in devices, mostly of thicker flakes that were calculated as one sheet, it was 0.34 eV off against 0.42, a gain that rests on one laboratory's series, with only 5 of 14 large calculated changes measured at half their size or more. One more measured contact gave no result, as its relaxation didn't settle. A later comparison, with one spectrum each of MoSSe, WSSe, PtTe₂, phosphorene, arsenene and PbI₂ (such as that of Sakano et al.), was worse: their hole barriers were 0.38 eV off (0.73 for phosphorene), and a change of channel 0.41 eV, against 0.73 for predicting none. Beyond those, only the dichalcogenides of Mo and W, PtSe₂, InSe and GaSe were compared. The other properties, the metallic compounds and most of the other contacts weren't.", "properties": {"electron barrier": {"bar": "missed, with an error of 0.23 eV in a change of contact in spectra, against 0.20 for predicting no change, though it met the bar in devices and, over all the spectra, for a change of channel", "least_change_taken_as_resolved": "0.45 eV"}, "hole barrier": {"bar": "missed, with an error of 0.23 eV in a change of contact in spectra, against 0.20 for predicting no change, though it met the bar in devices and, over all the spectra, for a change of channel", "least_change_taken_as_resolved": "0.45 eV"}}, "failed": {"a barrier's change between two contacts, against spectra": "an error in a change of 0.23 eV, against a bar of 0.40 and 0.20 for predicting no change, though it beat that against devices"}}, "limits": "This is an ideal, clean and static contact to an undoped sheet, unlike a metal that is evaporated straight onto one. The free sheet's edges are moved rigidly, which leaves out the contact's screening of the gap and the mixing of their states. Barriers read from transistors can be far lower. Only pure Fe, Co and Ni have spin, and no charge density wave is looked for, though a contact's free top layer can relax into one. The sheet can shift one thin slab's work function by up to about 0.3 eV.", "notes": ["its edges are moved with the potential at its middle, so once carriers enter a band that lies on one side, the barriers can be off by about 0.3 eV"], "caution": "Some of these results are doubtful; see the notes after them.", "definitions": "The electron barrier is the sheet's conduction edge less the Fermi level, and the hole barrier the Fermi level less its valence edge. The spacing is between the two facing planes of atoms. The work of separation parts the two without letting either relax.", "free_sheet": {"structure": "Janus 2H", "lattice_A": [3.237, 3.237], "ionisation_energy_eV": 5.588, "electron_affinity_eV": 3.641}, "values": {"electron_barrier_eV": 0.385, "hole_barrier_eV": 1.562, "work_function_of_slab_underside_eV": 2.241, "vacuum_level_change_on_adding_sheet_eV": 2.515, "rigid_work_of_separation_J_per_m2": 1.176, "spacing_between_outer_planes_A": 2.928}, "cells": [{"contact_thickness": "4 planes", "contact_strains": [0.0139, 0.0035], "area_A2": 72.58, "weight": 0.5, "values": {"electron_barrier_eV": 0.416, "hole_barrier_eV": 1.531, "work_function_of_slab_underside_eV": 2.214, "vacuum_level_change_on_adding_sheet_eV": 2.574, "rigid_work_of_separation_J_per_m2": 1.22, "spacing_between_outer_planes_A": 2.916}, "largest_force_eV_per_A": 0.017, "structure_from_learned_potential": {"cell_A": [[3.237, 0.0, 0.0], [0.0, 22.424, 0.0], [0.0, 0.0, 27.387]], "symbols": ["Mo", "S", "Se", "Mo", "S", "Se", "Mo", "S", "Se", "Mo", "S", "Se", "Mo", "S", "Se", "Mo", "S", "Se", "Mo", "S", "Se", "Mo", "S", "Se", "Hf", "Hf", "Hf", "Hf", "Hf", "Hf", "Hf", "N", "N", "N", "N", "N", "N", "N", "Hf", "Hf", "Hf", "Hf", "Hf", "Hf", "Hf", "N", "N", "N", "N", "N", "N", "N", "Hf", "Hf", "Hf", "Hf", "Hf", "Hf", "Hf", "N", "N", "N", "N", "N", "N", "N", "Hf", "Hf", "Hf", "Hf", "Hf", "Hf", "Hf", "N", "N", "N", "N", "N", "N", "N"], "positions_A": [[2.324, 12.128, 18.832], [2.336, 14.077, 20.268], [2.354, 13.874, 17.052], [3.956, 14.91, 18.662], [3.934, 16.887, 20.05], [3.907, 16.62, 16.825], [2.314, 17.693, 18.433], [2.352, 19.652, 19.867], [2.387, 19.488, 16.677], [3.978, 20.534, 18.298], [3.928, 22.428, 19.818], [3.897, 22.426, 16.635], [2.302, 23.392, 18.296], [2.345, 25.2, 19.911], [2.381, 25.354, 16.709], [3.972, 26.225, 18.428], [3.929, 27.967, 20.108], [3.904, 28.218, 16.878], [2.304, 29.005, 18.637], [2.331, 30.768, 20.31], [2.347, 30.969, 17.097], [3.955, 31.786, 18.824], [3.942, 33.637, 20.387], [3.932, 33.637, 17.156], [-0.047, 19.23, 13.804], [0.041, 16.034, 13.803], [-0.014, 12.821, 13.788], [-0.012, 9.602, 13.788], [0.041, 6.39, 13.802], [-0.046, 3.189, 13.803], [0.043, -0.002, 13.803], [1.614, 20.827, 13.81], [1.628, 17.629, 13.816], [1.618, 14.426, 13.833], [1.623, 11.212, 13.847], [1.621, 7.996, 13.841], [1.626, 4.792, 13.818], [1.621, 1.594, 13.812], [1.618, 20.822, 11.549], [1.618, 17.619, 11.549], [1.618, 14.416, 11.549], [1.618, 11.212, 11.549], [1.618, 8.009, 11.549], [1.618, 4.805, 11.549], [1.618, 1.602, 11.549], [0.0, 0.0, 11.665], [0.0, 19.221, 11.665], [0.0, 16.017, 11.665], [0.0, 12.814, 11.665], [0.0, 9.61, 11.665], [0.0, 6.407, 11.665], [0.0, 3.204, 11.665], [0.0, 0.0, 9.361], [0.0, 19.221, 9.361], [0.0, 16.017, 9.361], [0.0, 12.814, 9.361], [0.0, 9.61, 9.361], [0.0, 6.407, 9.361], [0.0, 3.204, 9.361], [1.618, 1.602, 9.279], [1.618, 20.822, 9.279], [1.618, 17.619, 9.279], [1.618, 14.416, 9.279], [1.618, 11.212, 9.279], [1.618, 8.009, 9.279], [1.618, 4.805, 9.279], [1.618, 1.602, 7.177], [1.618, 20.822, 7.177], [1.618, 17.619, 7.177], [1.618, 14.416, 7.177], [1.618, 11.212, 7.177], [1.618, 8.009, 7.177], [1.618, 4.805, 7.177], [0.0, 3.204, 7.0], [0.0, 0.0, 7.0], [0.0, 19.221, 7.0], [0.0, 16.017, 7.0], [0.0, 12.814, 7.0], [0.0, 9.61, 7.0], [0.0, 6.407, 7.0]]}, "structure_after_dft": {"cell_A": [[3.237, 0.0, 0.0], [0.0, 22.424, 0.0], [0.0, 0.0, 27.387]], "symbols": ["Mo", "S", "Se", "Mo", "S", "Se", "Mo", "S", "Se", "Mo", "S", "Se", "Mo", "S", "Se", "Mo", "S", "Se", "Mo", "S", "Se", "Mo", "S", "Se", "Hf", "Hf", "Hf", "Hf", "Hf", "Hf", "Hf", "N", "N", "N", "N", "N", "N", "N", "Hf", "Hf", "Hf", "Hf", "Hf", "Hf", "Hf", "N", "N", "N", "N", "N", "N", "N", "Hf", "Hf", "Hf", "Hf", "Hf", "Hf", "Hf", "N", "N", "N", "N", "N", "N", "N", "Hf", "Hf", "Hf", "Hf", "Hf", "Hf", "Hf", "N", "N", "N", "N", "N", "N", "N"], "positions_A": [[2.362, 12.16, 18.667], [2.38, 14.082, 20.112], [2.406, 13.918, 16.865], [3.999, 14.936, 18.54], [3.974, 16.875, 19.962], [3.942, 16.685, 16.711], [2.356, 17.721, 18.397], [2.388, 19.646, 19.864], [2.425, 19.54, 16.638], [4.007, 20.551, 18.335], [3.976, 22.445, 19.838], [3.947, 22.433, 16.629], [2.36, 23.397, 18.331], [2.386, 25.245, 19.881], [2.42, 25.329, 16.662], [4.003, 26.239, 18.398], [3.975, 28.028, 20.003], [3.944, 28.199, 16.758], [2.357, 29.032, 18.531], [2.382, 30.818, 20.149], [2.407, 30.976, 16.904], [4.001, 31.807, 18.665], [3.98, 33.662, 20.2], [3.962, 33.665, 16.957], [-0.035, 19.234, 13.876], [0.031, 16.038, 13.88], [-0.009, 12.825, 13.87], [-0.023, 9.598, 13.866], [0.033, 6.386, 13.875], [-0.033, 3.189, 13.874], [0.027, 0.002, 13.869], [1.613, 20.832, 13.813], [1.625, 17.636, 13.818], [1.611, 14.429, 13.83], [1.625, 11.211, 13.844], [1.611, 7.994, 13.837], [1.623, 4.788, 13.827], [1.615, 1.593, 13.817], [1.618, 20.822, 11.585], [1.618, 17.619, 11.585], [1.618, 14.416, 11.585], [1.618, 11.212, 11.585], [1.618, 8.009, 11.585], [1.618, 4.805, 11.585], [1.618, 1.602, 11.585], [0.0, 0.0, 11.738], [0.0, 19.221, 11.738], [0.0, 16.017, 11.738], [0.0, 12.814, 11.738], [0.0, 9.61, 11.738], [0.0, 6.407, 11.738], [0.0, 3.204, 11.738], [0.0, 0.0, 9.442], [0.0, 19.221, 9.442], [0.0, 16.017, 9.442], [0.0, 12.814, 9.442], [0.0, 9.61, 9.442], [0.0, 6.407, 9.442], [0.0, 3.204, 9.442], [1.618, 1.602, 9.321], [1.618, 20.822, 9.321], [1.618, 17.619, 9.321], [1.618, 14.416, 9.321], [1.618, 11.212, 9.321], [1.618, 8.009, 9.321], [1.618, 4.805, 9.321], [1.618, 1.602, 7.247], [1.618, 20.822, 7.247], [1.618, 17.619, 7.247], [1.618, 14.416, 7.247], [1.618, 11.212, 7.247], [1.618, 8.009, 7.247], [1.618, 4.805, 7.247], [0.0, 3.204, 7.096], [0.0, 0.0, 7.096], [0.0, 19.221, 7.096], [0.0, 16.017, 7.096], [0.0, 12.814, 7.096], [0.0, 9.61, 7.096], [0.0, 6.407, 7.096]]}}, {"contact_thickness": "5 planes", "contact_strains": [0.0139, 0.0035], "area_A2": 72.58, "weight": 0.5, "values": {"electron_barrier_eV": 0.355, "hole_barrier_eV": 1.592, "work_function_of_slab_underside_eV": 2.269, "vacuum_level_change_on_adding_sheet_eV": 2.456, "rigid_work_of_separation_J_per_m2": 1.132, "spacing_between_outer_planes_A": 2.939}, "largest_force_eV_per_A": 0.025, "structure_from_learned_potential": {"cell_A": [[3.237, 0.0, 0.0], [0.0, 22.424, 0.0], [0.0, 0.0, 29.665]], "symbols": ["Mo", "S", "Se", "Mo", "S", "Se", "Mo", "S", "Se", "Mo", "S", "Se", "Mo", "S", "Se", "Mo", "S", "Se", "Mo", "S", "Se", "Mo", "S", "Se", "Hf", "Hf", "Hf", "Hf", "Hf", "Hf", "Hf", "N", "N", "N", "N", "N", "N", "N", "Hf", "Hf", "Hf", "Hf", "Hf", "Hf", "Hf", "N", "N", "N", "N", "N", "N", "N", "Hf", "Hf", "Hf", "Hf", "Hf", "Hf", "Hf", "N", "N", "N", "N", "N", "N", "N", "Hf", "Hf", "Hf", "Hf", "Hf", "Hf", "Hf", "N", "N", "N", "N", "N", "N", "N", "Hf", "Hf", "Hf", "Hf", "Hf", "Hf", "Hf", "N", "N", "N", "N", "N", "N", "N"], "positions_A": [[2.324, 12.132, 21.111], [2.336, 14.084, 22.542], [2.354, 13.874, 19.328], [3.957, 14.914, 20.935], [3.935, 16.895, 22.313], [3.908, 16.617, 19.09], [2.315, 17.695, 20.694], [2.356, 19.657, 22.124], [2.392, 19.487, 18.935], [3.982, 20.537, 20.554], [3.929, 22.432, 22.074], [3.897, 22.429, 18.892], [2.304, 23.395, 20.552], [2.348, 25.203, 22.168], [2.385, 25.36, 18.967], [3.975, 26.23, 20.686], [3.93, 27.967, 22.371], [3.904, 28.227, 19.142], [2.304, 29.009, 20.902], [2.332, 30.767, 22.582], [2.347, 30.977, 19.371], [3.955, 31.789, 21.099], [3.943, 33.639, 22.665], [3.933, 33.642, 19.435], [-0.05, 19.231, 16.068], [0.043, 16.035, 16.067], [-0.015, 12.821, 16.05], [-0.013, 9.603, 16.049], [0.043, 6.391, 16.066], [-0.049, 3.19, 16.068], [0.046, -0.001, 16.067], [1.614, 20.828, 16.081], [1.628, 17.63, 16.091], [1.619, 14.426, 16.108], [1.623, 11.212, 16.123], [1.621, 7.996, 16.116], [1.625, 4.792, 16.09], [1.621, 1.594, 16.084], [1.618, 20.822, 13.832], [1.618, 17.619, 13.832], [1.618, 14.416, 13.832], [1.618, 11.212, 13.832], [1.618, 8.009, 13.832], [1.618, 4.805, 13.832], [1.618, 1.602, 13.832], [0.0, 0.0, 13.904], [0.0, 19.221, 13.904], [0.0, 16.017, 13.904], [0.0, 12.814, 13.904], [0.0, 9.61, 13.904], [0.0, 6.407, 13.904], [0.0, 3.204, 13.904], [0.0, 0.0, 11.603], [0.0, 19.221, 11.603], [0.0, 16.017, 11.603], [0.0, 12.814, 11.603], [0.0, 9.61, 11.603], [0.0, 6.407, 11.603], [0.0, 3.204, 11.603], [1.618, 1.602, 11.584], [1.618, 20.822, 11.584], [1.618, 17.619, 11.584], [1.618, 14.416, 11.584], [1.618, 11.212, 11.584], [1.618, 8.009, 11.584], [1.618, 4.805, 11.584], [1.618, 1.602, 9.349], [1.618, 20.822, 9.349], [1.618, 17.619, 9.349], [1.618, 14.416, 9.349], [1.618, 11.212, 9.349], [1.618, 8.009, 9.349], [1.618, 4.805, 9.349], [0.0, 3.204, 9.327], [0.0, 0.0, 9.327], [0.0, 19.221, 9.327], [0.0, 16.017, 9.327], [0.0, 12.814, 9.327], [0.0, 9.61, 9.327], [0.0, 6.407, 9.327], [0.0, 3.204, 7.193], [0.0, 0.0, 7.193], [0.0, 19.221, 7.193], [0.0, 16.017, 7.193], [0.0, 12.814, 7.193], [0.0, 9.61, 7.193], [0.0, 6.407, 7.193], [1.618, 4.805, 7.0], [1.618, 1.602, 7.0], [1.618, 20.822, 7.0], [1.618, 17.619, 7.0], [1.618, 14.416, 7.0], [1.618, 11.212, 7.0], [1.618, 8.009, 7.0]]}, "structure_after_dft": {"cell_A": [[3.237, 0.0, 0.0], [0.0, 22.424, 0.0], [0.0, 0.0, 29.665]], "symbols": ["Mo", "S", "Se", "Mo", "S", "Se", "Mo", "S", "Se", "Mo", "S", "Se", "Mo", "S", "Se", "Mo", "S", "Se", "Mo", "S", "Se", "Mo", "S", "Se", "Hf", "Hf", "Hf", "Hf", "Hf", "Hf", "Hf", "N", "N", "N", "N", "N", "N", "N", "Hf", "Hf", "Hf", "Hf", "Hf", "Hf", "Hf", "N", "N", "N", "N", "N", "N", "N", "Hf", "Hf", "Hf", "Hf", "Hf", "Hf", "Hf", "N", "N", "N", "N", "N", "N", "N", "Hf", "Hf", "Hf", "Hf", "Hf", "Hf", "Hf", "N", "N", "N", "N", "N", "N", "N", "Hf", "Hf", "Hf", "Hf", "Hf", "Hf", "Hf", "N", "N", "N", "N", "N", "N", "N"], "positions_A": [[2.353, 12.152, 20.97], [2.367, 14.084, 22.404], [2.388, 13.906, 19.168], [3.984, 14.932, 20.825], [3.959, 16.883, 22.224], [3.926, 16.661, 18.982], [2.342, 17.711, 20.647], [2.388, 19.646, 22.098], [2.427, 19.524, 18.886], [4.008, 20.552, 20.565], [3.96, 22.439, 22.069], [3.927, 22.429, 18.863], [2.341, 23.386, 20.559], [2.383, 25.23, 22.115], [2.42, 25.333, 18.91], [4.003, 26.24, 20.64], [3.963, 28.009, 22.264], [3.933, 28.208, 19.021], [2.342, 29.023, 20.797], [2.368, 30.797, 22.434], [2.387, 30.978, 19.201], [3.988, 31.802, 20.958], [3.971, 33.652, 22.503], [3.958, 33.661, 19.267], [-0.048, 19.237, 16.093], [0.038, 16.041, 16.098], [-0.011, 12.823, 16.081], [-0.021, 9.6, 16.078], [0.043, 6.386, 16.095], [-0.05, 3.19, 16.092], [0.044, 0.003, 16.088], [1.614, 20.829, 16.089], [1.622, 17.636, 16.1], [1.617, 14.429, 16.111], [1.62, 11.213, 16.127], [1.614, 7.994, 16.12], [1.622, 4.786, 16.106], [1.614, 1.591, 16.092], [1.618, 20.822, 13.869], [1.618, 17.619, 13.869], [1.618, 14.416, 13.869], [1.618, 11.212, 13.869], [1.618, 8.009, 13.869], [1.618, 4.805, 13.869], [1.618, 1.602, 13.869], [0.0, 0.0, 13.898], [0.0, 19.221, 13.898], [0.0, 16.017, 13.898], [0.0, 12.814, 13.898], [0.0, 9.61, 13.898], [0.0, 6.407, 13.898], [0.0, 3.204, 13.898], [0.0, 0.0, 11.616], [0.0, 19.221, 11.616], [0.0, 16.017, 11.616], [0.0, 12.814, 11.616], [0.0, 9.61, 11.616], [0.0, 6.407, 11.616], [0.0, 3.204, 11.616], [1.618, 1.602, 11.624], [1.618, 20.822, 11.624], [1.618, 17.619, 11.624], [1.618, 14.416, 11.624], [1.618, 11.212, 11.624], [1.618, 8.009, 11.624], [1.618, 4.805, 11.624], [1.618, 1.602, 9.379], [1.618, 20.822, 9.379], [1.618, 17.619, 9.379], [1.618, 14.416, 9.379], [1.618, 11.212, 9.379], [1.618, 8.009, 9.379], [1.618, 4.805, 9.379], [0.0, 3.204, 9.374], [0.0, 0.0, 9.374], [0.0, 19.221, 9.374], [0.0, 16.017, 9.374], [0.0, 12.814, 9.374], [0.0, 9.61, 9.374], [0.0, 6.407, 9.374], [0.0, 3.204, 7.238], [0.0, 0.0, 7.238], [0.0, 19.221, 7.238], [0.0, 16.017, 7.238], [0.0, 12.814, 7.238], [0.0, 9.61, 7.238], [0.0, 6.407, 7.238], [1.618, 4.805, 7.052], [1.618, 1.602, 7.052], [1.618, 20.822, 7.052], [1.618, 17.619, 7.052], [1.618, 14.416, 7.052], [1.618, 11.212, 7.052], [1.618, 8.009, 7.052]]}}], "notes_on_the_results": {"notes": ["the sheet is polar, so its ionisation energy and affinity are those of the side that faces the contact; on the free sheet's far side the vacuum level differs from that side's by +0.74 eV, in r²SCAN", "the sheet is chemically bound, by over 1 J/m², so mixed states may lie in its gap, and the barriers only say where the free sheet's edges would lie"]}, "run_times": ["starting structure from the learned potential PET-MAD, 2 runs (80 to 94 atoms): 40 to 54 s each on 16 vCPUs (AMD EPYC).", "r²SCAN+rVV10 relaxation in our DFT code, 2 runs (80 to 94 atoms): 1,990 to 2,031 s each on 16 vCPUs (Intel Xeon).", "r²SCAN+rVV10 single point in our DFT code, 2 runs (80 to 94 atoms): 192 to 212 s each on 60 vCPUs (AMD EPYC).", "r²SCAN+rVV10 single points on the whole and its two parts in our DFT code, 2 runs (80 to 94 atoms): 799 to 1,191 s each on 16 vCPUs (Intel Xeon)."]}